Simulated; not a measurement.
{"formula": "MnPd2As", "space_group": "Fm-3m", "property": "thermal expansion", "method": {"name": "harmonic phonons by finite displacements in r²SCAN", "program": "Our DFT code for the forces and phonopy 4.13 for the interpolation, with our own scripts for the force constants and sums", "known_error": "In our tests of r²SCAN, 11 of 136 crystals with a measured structure had an imaginary mode, and in 7 crystals whose lowest mode was at 20i to 73i cm⁻¹, VASP's lay within 9 cm⁻¹ of it."}, "notes": ["The electrons are smeared by 0.15 eV, which weakens any anomaly that comes from the Fermi surface.", "The k-points can move a metal's low modes far: in our tests a denser mesh raised one by half in one metal, and made a large imaginary one real in another.", "The remaining notes are on the crystal's structure and ground state.", "r²SCAN can give a metal moments that are too large, or that the real one lacks, and can choose the wrong order."], "values": {"mean_linear_expansion_at_300_K_1e-6_per_K": null}, "structure": {"cell": {"a": 6.254}, "sites": [["Mn", "4a", 0, 0, 0], ["Pd", "8c", 0.25, 0.25, 0.25], ["As", "4b", 0.5, 0.5, 0.5]], "relaxed_in": "r²SCAN", "starting_structure": "a calculated one from the Materials Project"}, "ground_state": {"method": "r²SCAN", "program": "our DFT code", "energy_above_hull_meV_per_atom": 105, "magnetic_order": "ferromagnetic"}, "notes_on_the_results": {"notes": ["No expansion was calculated, since the quasi-harmonic approximation needs every phonon to be real.", "There are imaginary modes at 1 of the 3 wavevectors that were calculated. The lowest calculated mode is 28i cm⁻¹ at X. It has 73% of its kinetic energy on Pd, 14% on Mn and 13% on As, and moves the atoms mostly across the wavevector. Pd moves furthest. So in r²SCAN the crystal would distort at 0 K, but that functional can invent such a mode in a magnetic metal. In our test it gave a stable ferromagnet (hcp Co) a mode of about 250i cm⁻¹ in two codes, where PBEsol has a real one at 266 cm⁻¹."]}, "run_times": {"this_property": ["Our DFT code, r²SCAN single point, 2 runs (4 atoms, spin-polarised): 20 s (14×14×14 k-mesh) and 68 s (20×20×20 k-mesh) on 4 vCPUs (Intel Xeon).", "Our DFT code, r²SCAN single point, 8 runs (spin-polarised): from 75 s (4 atoms, 14×14×14 k-mesh) to 4.7 min (8 atoms, 4,000 k-points) on 16 vCPUs (Intel Xeon), summing to 22 min.", "phonopy, phonon spectrum and thermal properties from given force constants (4 atoms): 2 s on 4 vCPUs (AMD EPYC).", "phonopy, phonon density of states from given force constants (4 atoms): 2 s on 4 vCPUs (AMD EPYC).", "Together these used 6.0 vCPU-hours."]}}